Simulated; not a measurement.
{"formula": "AuF2", "space_group": "I4/mcm", "property": "refractive index and optical absorption", "method": {"name": "r²SCAN by independent particles, moved to HSE06's gap, without excitons, local fields, phonons or spin–orbit coupling", "program": "dft", "known_error": "In our tests on 54 crystals with direct gaps over 1.2 eV, it missed the refractive index measured below the gap by 3% on average, while Abbe numbers were about a quarter too high, and absorption near the edge was often only half the measured."}, "notes": ["The onsets share the error of HSE06's gap. In our one test on a compound with trivalent Cu, Ag or Au, the mixed-valent AgO, HSE06's gap was a few tenths of an eV narrower than the measured one, though it often overstates other metals' gaps between d levels.", "The remaining notes are on the crystal's structure and ground state.", "With spin–orbit coupling a gap in r²SCAN is usually too narrow, so it needn't be nearer the real one than the gap without."], "caution": "Some of these results are doubtful; see the notes after them.", "values": {"refractive_index_at_long_wavelengths": 2.25, "electronic_permittivity": 5.06, "refractive_index_at_589_nm": 3.1, "refractive_index_at_589_nm_by_polarisation": {"across c": 2.9, "along c": 3.48}, "birefringence_at_long_wavelengths": 0.302, "birefringence_at_589_nm": 0.579, "abbe_number": null, "onset_of_direct_absorption_at_1_per_μm_eV": 2.03, "onset_above_band_gap_eV": 0.16, "onset_of_direct_absorption_at_10_per_μm_eV": 2.22, "direct_absorption_at_589_nm_per_μm": 2.9, "efficiency_of_an_ideal_solar_cell_0.5_μm_thick_by_direct_absorption_percent": 20.3}, "structure": {"cell": {"a": 5.772, "c": 10.835}, "sites": [["Au", "4a", 0, 0, 0.25], ["Au", "4d", 0, 0.5, 0], ["F", "16l", 0.1706, 0.6706, 0.1276]], "relaxed_in": "r²SCAN", "starting_structure": "a calculated one from the Alexandria database"}, "ground_state": {"method": "r²SCAN", "program": "dft", "energy_above_hull_meV_per_atom": 82, "magnetic_order": "none"}, "notes_on_the_results": {"notes": ["Every transition is moved up by 1.11 eV, which makes the least direct gap 1.97 eV, as in HSE06. The band gap in HSE06 is 1.86 eV, and without phonons nothing is absorbed between the two.", "The transition across r²SCAN's least direct gap, at Γ, is forbidden or nearly so: its Kane energy 2|p|²/m is under 0.01 eV. No transition at that point up to 3.0 eV higher has a mean Kane energy of 1 eV.", "Some polarisation reaches 1 per μm at 2.01 eV, and at 2.12 eV all of them do, a spread of 0.12 eV. By axis, it is first reached at 2.01 eV across c and 2.12 eV along c.", "Up to 9 eV, the mean ε₂, smoothed by 0.1 eV, has peaks of 12 at 2.8 eV, 0.69 at 4.8 eV and 6.0 at 7.3 eV.", "Light of 589 nm lies above the direct gap, so the index there is the real part of a complex one, which we haven't tested and which can change fast with the wavelength. The mean index rises by 0.2589 from 656 to 486 nm, for an Abbe number of 8.2, which doesn't count, since the crystal absorbs at or near those wavelengths.", "Sunlight (AM1.5G) offers 17.9 mA/cm² above the band gap of 1.86 eV, of which a film 500 nm thick on a mirror, with no reflection at its front, absorbs 14.1 by direct transitions. With only the radiative loss of a perfect absorber with that gap, a film's efficiency would be 20.3%. That is as uncertain as the absorption near the edge.", "The shift exceeds the gap that it corrects, so the strength of the absorption near the edge is uncertain. If p, d or f levels of Au form a band edge, spin–orbit coupling mixes them, which can brighten a weak or forbidden transition, though not one that parity forbids, and can shrink the spread between polarisations.", "Spin–orbit coupling, which is left out, narrows the least direct gap by 0.40 eV, and may move the onsets by as much. The absorption at 589 nm could then be much stronger. A solar cell's efficiency could be far from this one.", "In hindsight, the test on AgO probably shows no error of HSE06's.", "The remaining notes are on the crystal's structure and ground state.", "Another structure of this formula, one built by analogy with a form of AgF₂, in space group Cmce, lies 20 meV per atom below the crystal.", "In our tests on compounds of Rh, Ir, Pd, Pt or Au with oxygen or a halogen, so narrow a gap in r²SCAN was typically 45 to 65% narrower than HSE06's, which may itself be too wide."]}, "run_times": {"this_property": ["HSE06 single point with band energies (12 atoms, 75 k-points, bands at 6 k-points): 37 s on 16 vCPUs (Intel Xeon).", "r²SCAN single point with independent-particle optics (12 atoms, 200 k-points, 100-point k-mesh for the optics, 105 bands, k·p interpolation between the k-points): 33 s on 4 vCPUs (Intel Xeon).", "r²SCAN single point with independent-particle optics (12 atoms, 200 k-points, 1 k-point for the optics, 17 empty bands): 18 s on 4 vCPUs (Intel Xeon).", "Together these used 13 vCPU-minutes."]}}